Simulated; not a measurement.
{"formula": "C20H24Cl2N8Ru", "space_group": "I4", "property": "band gap under pressure", "method": {"name": "r²SCAN+rVV10, from cells of slightly less and more volume with the shape and atoms relaxed, at 0 K", "program": "dft", "known_error": "In our tests of r²SCAN on nine mostly stiff crystals without moments, the gap's dE/d ln V was on average 1.0 eV from the measured one and its dE/dP 7 meV per GPa, though a soft crystal's error per GPa can be many times that."}, "notes": ["Its molecules, chains or layers are only weakly bound to one another, so the modulus, and any slope per GPa, is rough."], "caution": "Some of these results are doubtful; see the notes after them.", "values": {"gap_slope_with_pressure_meV_per_GPa": -66.5, "gap_slope_with_log_volume_eV": 0.76, "least_direct_gap_slope_with_log_volume_eV": 0.76, "hydrostatic_bulk_modulus_GPa": 11.4}, "structure": {"cell": {"a": 11.427, "c": 8.367}, "sites": [["Ru", "2a", 0, 0, -0.0042], ["C", "8c", 0.0089, 0.2923, 0.5192], ["C", "8c", 0.0378, 0.2468, 0.097], ["C", "8c", 0.1148, 0.6677, 0.513], ["C", "8c", 0.1681, 0.1923, 0.9034], ["C", "8c", 0.1974, 0.7168, 0.4098], ["N", "8c", 0.0764, 0.1626, -0.0031], ["N", "8c", 0.0785, 0.3543, 0.1086], ["H", "8c", 0.0164, 0.1986, 0.4962], ["H", "8c", 0.0328, 0.7787, 0.1758], ["H", "8c", 0.0582, 0.3393, 0.427], ["H", "8c", 0.0476, 0.3143, 0.6344], ["H", "8c", 0.125, 0.8002, 0.8231], ["H", "8c", 0.1761, 0.7924, 0.337], ["Cl", "2a", 0, 0, 0.2833], ["Cl", "2a", 0, 0, 0.7123]], "relaxed_in": "r²SCAN+rVV10", "starting_structure": "a measured one from the Crystallography Open Database"}, "ground_state": {"method": "r²SCAN+rVV10", "program": "dft", "energy_above_hull_meV_per_atom": 194, "band_gap_eV": 1.93, "magnetic_order": "none"}, "notes_on_the_results": {"notes": ["With 2% less and more volume (steps of 0.02 in ln V), and the shape and atoms relaxed, the pressure changes by +0.25 and −0.21 GPa, which is a bulk modulus of 11.4 GPa. Each 1% of volume changes a by 0.22% and c by 0.56%.", "The r²SCAN+rVV10 gap changes by −16 meV when squeezed and by +14 meV when stretched, so dE/d ln V is 0.76 eV and dE/dP is −66.5 meV per GPa.", "The gap stays direct, so the least direct gap has nearly the same slope.", "A slope of under 1 eV in the volume is within the method's error, so even its sign is unsure.", "The remaining notes are on the crystal's structure and ground state.", "Its volume ends 7% smaller and its cell's c ends 9% shorter than in the measured structure from which it began. The calculation leaves out thermal and zero-point expansion.", "In our tests on crystals of molecules, so narrow a gap in r²SCAN+rVV10 was typically 25 to 40% narrower than HSE06's."]}, "run_times": {"this_property": ["r²SCAN+rVV10 relaxation in a fixed cell, 7 runs (55 atoms, 96 k-points): from 19 s (1 step) to 88 s (7 steps) on 16 vCPUs (Intel Xeon), summing to 5.4 min.", "r²SCAN+rVV10 single point with band energies, 3 runs (55 atoms, 3×3×3 k-mesh, bands at 9 k-points): 9 to 14 s each on 16 vCPUs (Intel Xeon), summing to 35 s.", "Together these used 96 vCPU-minutes."]}}